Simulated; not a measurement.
{"material": "amorphous SiO₂/largely crystalline HfO₂ with an oxide layer of 75% Ba and 25% Ti", "family": "dipole layers between amorphous silica and largely crystalline hafnia", "design": {"dopant": "Ba", "codopant": "Ti", "share": 25}, "added_cations_1e14_per_cm2": {"Ba": 5.44, "Ti": 1.81}, "method": "Learned potentials made this structure. NEP89 quenched the two films, and PET-MAD relaxed them, and then, with every mass set to 25 u, melted the middle of the stack at 5000 K, held it at 3200 K for 4.5 ps, cooled it to 1400 K in 9 ps and then to 100 K, and relaxed it. r²SCAN at 500 eV (PAW, Γ point, dipole correction) then relaxed it for up to 12 steps, towards 0.12 eV/Å. Atoms tagged 0 stayed where the potentials put them, and those tagged 2 moved as one body. The undoped stacks' and crystalline oxides' values were calculated beforehand in the DFT code, with the same PAW files. A threshold shift is the vacuum step of a blank, which is the same stack with a layer of HfO₂, less this stack's.", "check_against_measurements": "This method missed its check: for six elements, differences between mean shifts were 0.32 V off, where 0.25 was allowed and predicting no change gives 0.44. That supports a large change's direction, and not its size. The other quantities are unchecked. No measured shift was compared for Ba. Measured with Ti alone, in other stacks: about +0.25 V for 1 nm of its oxide (Maeng et al., Applied Physics Letters 96, 082905, 2010).", "limits": "There is no silicon channel, gate metal or fixed charge, and the layer was put at the interface by hand. The potentials have no explicit long-range electrostatics. PET-MAD's energies favour large dipoles more than r²SCAN's do, so it probably exaggerates differences between layers. The slab's free faces can set its gap. The melt's height is fixed by an assumed volume for each oxide, which the added thickness mostly repeats.", "note": "This is one small glass. Its step scatters from glass to glass by 0.6 to 1.2 V, depending on the layer, so only the mean of many is a prediction. A state's shares are as the DFT code divides it among the atoms, and another division would give other shares.", "zero_of_the_shifts": "The blank only adds HfO₂ to HfO₂, which should shift nothing, yet its vacuum step lies 0.26 ± 0.05 V from that of the stack with no layer, for an unknown cause. So the zero of these shifts is unsure by about that much, and those from the blank were mostly more negative than the measured ones.", "threshold_shift_of_all_cells_V": {"mean": -1.033, "standard_error": 0.081, "cells": 127, "mean_from_the_stack_with_no_layer": -0.768}, "r2SCAN": {"vacuum_step_hafnia_less_silica_eV": 0.458, "slab_gap_eV": 3.67, "highest_filled_state_shares": {"O": 0.95, "Si": 0.0, "Hf": 0.05, "Ba": 0.0, "Ti": 0.0}, "lowest_empty_state_shares": {"O": 0.67, "Si": 0.2, "Hf": 0.01, "Ba": 0.1, "Ti": 0.02}, "threshold_shift_V": -1.192, "largest_force_left_eV_per_angstrom": 0.111, "dopants": {"Ba": {"effective_coordination_number": 5.24, "oxygen_bond_angstrom": 2.671, "share_of_its_oxygens_on_Si": 0.23, "share_of_its_oxygens_on_Hf": 0.62}, "Ti": {"effective_coordination_number": 4.09, "oxygen_bond_angstrom": 1.838, "share_of_its_oxygens_on_Si": 0.33, "share_of_its_oxygens_on_Hf": 0.22}}, "Si_O_Si_bridges": 46, "oxygens_on_one_Si": 4, "O_O_bonds": 0}, "structure_from_the_learned_potentials": {"cell_angstrom": [10.5, 10.5, 30.0], "elements": "O O Si O O O O O O O Si O O O Si Si O O Si Si O O Si Si O O Si O Si Si O Si Si Si Si Si O Si Si O Si O Si O O O O O Si O O O O O O Si O O O O O O O Si O O Si O O O O O O Hf Hf Hf O O O Hf O O O O O Hf O O O Hf Hf Hf O O O Hf O O O O O Hf O O O O O O O Hf O O O O Hf O Hf O O Hf Hf O O O Hf O O O O O Hf O Hf Hf Hf Hf O Hf O O O Hf O Hf O O Ba Ti O O O Ba Ba Ba O O O Ba Ti Ba O O", "tags": "101000101101001011110110100000111000111111111010111100001000001000010111221122212111221111121222212112122121221211111212211122222221111211122221111111111111111111", "positions_angstrom": [[8.43, 8.692, 10.236], [10.096, 2.97, 6.3], [1.058, 9.655, 11.49], [10.276, 7.886, 8.423], [8.275, 9.634, 7.78], [0.673, 5.413, 7.541], [8.265, 4.493, 10.697], [6.567, 9.819, 5.635], [1.051, 6.385, 10.003], [0.944, 0.515, 12.347], [7.968, 6.648, 6.649], [5.853, 6.067, 13.162], [10.433, 0.871, 7.844], [6.603, 4.826, 8.641], [6.346, 7.266, 12.167], [10.237, 1.318, 6.29], [3.802, 4.295, 13.194], [6.039, 3.565, 13.99], [7.489, 1.172, 11.341], [2.24, 5.551, 10.65], [8.426, 7.992, 5.793], [3.184, 2.581, 11.382], [5.413, 4.496, 12.873], [3.906, 7.888, 8.199], [3.393, 6.541, 11.184], [9.047, 0.356, 5.665], [1.273, 0.52, 8.675], [5.052, 3.951, 6.819], [8.095, 9.594, 6.167], [8.754, 8.41, 8.731], [5.693, 4.257, 11.26], [3.747, 8.118, 11.177], [3.064, 2.821, 9.757], [2.573, 0.771, 6.135], [4.541, 2.48, 7.27], [5.128, 10.182, 6.3], [2.543, 9.023, 11.821], [0.168, 1.9, 12.726], [8.755, 8.999, 11.766], [7.689, 8.082, 12.603], [6.773, 5.02, 10.261], [5.068, 8.314, 12.11], [2.54, 3.586, 12.523], [2.79, 4.424, 9.626], [1.618, 4.789, 11.932], [2.347, 10.496, 7.571], [6.079, 0.49, 11.167], [4.578, 6.407, 8.05], [9.098, 3.165, 10.17], [10.202, 2.763, 11.368], [6.612, 6.58, 10.72], [8.152, 1.864, 9.989], [7.896, 7.128, 8.218], [5.435, 1.147, 6.982], [3.135, 2.264, 6.474], [9.962, 4.317, 7.262], [8.6, 0.079, 11.95], [4.354, 2.448, 8.876], [2.32, 7.533, 7.96], [6.473, 6.124, 6.292], [8.878, 5.3, 6.539], [1.109, 0.936, 5.455], [4.046, 8.554, 9.668], [0.96, 6.769, 8.435], [9.624, 3.639, 8.709], [4.681, 8.892, 7.185], [5.628, 5.337, 7.442], [1.811, 1.92, 9.307], [3.78, 10.468, 5.376], [10.355, 8.662, 11.973], [1.49, 2.735, 13.387], [1.003, 9.991, 9.902], [5.903, 5.637, 22.614], [7.158, 2.135, 24.195], [5.836, 2.409, 20.267], [0.897, 1.992, 20.539], [8.626, 5.639, 22.8], [5.904, 2.136, 22.613], [5.866, 0.386, 24.57], [3.324, 7.42, 18.923], [5.864, 7.392, 24.569], [3.527, 4.414, 16.507], [2.12, 0.274, 20.759], [6.583, 0.881, 14.734], [0.611, 3.888, 24.561], [9.742, 7.388, 23.088], [2.17, 9.238, 18.792], [9.966, 7.401, 20.985], [4.705, 9.14, 18.846], [2.973, 2.865, 17.711], [3.458, 0.308, 19.186], [7.16, 9.134, 24.195], [2.842, 7.214, 17.009], [3.378, 2.138, 22.809], [5.907, 9.133, 22.611], [9.741, 3.888, 23.087], [0.612, 0.387, 24.562], [10.485, 3.86, 20.81], [8.628, 9.137, 22.801], [7.617, 1.629, 20.148], [6.783, 4.129, 19.483], [4.49, 7.39, 23.099], [7.146, 7.138, 20.509], [8.308, 7.386, 24.618], [3.053, 3.888, 24.621], [4.607, 7.429, 20.953], [5.865, 3.89, 24.57], [4.692, 3.962, 21.025], [8.306, 3.888, 24.613], [1.903, 9.136, 24.195], [9.963, 5.973, 18.844], [0.611, 7.388, 24.562], [7.445, 9.335, 19.29], [1.167, 3.542, 17.215], [5.769, 5.6, 20.363], [4.919, 0.362, 20.84], [8.811, 0.389, 19.256], [0.654, 5.632, 22.605], [7.91, 7.077, 17.47], [1.904, 5.635, 24.194], [7.16, 5.638, 24.195], [9.993, 9.084, 18.94], [2.84, 0.968, 17.257], [4.863, 1.933, 18.596], [9.741, 0.388, 23.089], [3.376, 9.14, 22.809], [3.052, 0.388, 24.624], [3.377, 5.639, 22.808], [0.651, 2.136, 22.607], [8.307, 0.386, 24.616], [4.492, 0.388, 23.1], [10.032, 0.308, 21.025], [8.69, 7.523, 19.288], [0.909, 9.131, 20.452], [5.885, 8.961, 20.497], [4.493, 3.89, 23.098], [2.58, 2.486, 19.625], [1.837, 5.504, 16.903], [9.31, 8.83, 15.685], [0.653, 9.133, 22.607], [8.624, 2.137, 22.801], [1.905, 2.137, 24.193], [3.05, 7.388, 24.622], [0.719, 5.75, 20.382], [10.493, 1.548, 18.854], [8.091, 3.484, 15.579], [6.026, 5.252, 16.366], [9.147, 7.126, 16.033], [7.531, 2.353, 12.434], [8.48, 0.766, 17.364], [4.951, 6.195, 18.672], [9.607, 4.835, 13.726], [6.807, 9.647, 16.626], [0.424, 0.106, 16.562], [8.096, 6.398, 14.837], [0.215, 6.035, 15.783], [9.632, 1.91, 13.928], [4.69, 0.748, 13.057], [7.594, 2.277, 14.338], [9.057, 3.563, 18.015], [1.978, 7.4, 20.554], [2.162, 5.504, 18.925]]}, "structure_after_r2SCAN": {"cell_angstrom": [10.5, 10.5, 30.0], "elements": "O O Si O O O O O O O Si O O O Si Si O O Si Si O O Si Si O O Si O Si Si O Si Si Si Si Si O Si Si O Si O Si O O O O O Si O O O O O O Si O O O O O O O Si O O Si O O O O O O Hf Hf Hf O O O Hf O O O O O Hf O O O Hf Hf Hf O O O Hf O O O O O Hf O O O O O O O Hf O O O O Hf O Hf O O Hf Hf O O O Hf O O O O O Hf O Hf Hf Hf Hf O Hf O O O Hf O Hf O O Ba Ti O O O Ba Ba Ba O O O Ba Ti Ba O O", "tags": "101000101101001011110110100000111000111111111010111100001000001000010111221122212111221111121222212112122121221211111212211122222221111211122221111111111111111111", "positions_angstrom": [[8.442, 8.759, 10.222], [10.096, 2.97, 6.3], [1.078, 9.67, 11.474], [10.276, 7.886, 8.423], [8.275, 9.634, 7.78], [0.673, 5.413, 7.541], [8.339, 4.588, 10.656], [6.567, 9.819, 5.635], [1.069, 6.371, 10.001], [1.018, 0.562, 12.276], [7.968, 6.648, 6.649], [5.984, 6.112, 13.189], [10.433, 0.871, 7.844], [6.603, 4.826, 8.641], [6.378, 7.311, 12.146], [10.237, 1.318, 6.29], [3.953, 4.261, 13.225], [6.212, 3.614, 14.042], [7.516, 1.323, 11.464], [2.299, 5.561, 10.612], [8.426, 7.992, 5.793], [3.274, 2.608, 11.359], [5.563, 4.531, 12.929], [3.906, 7.888, 8.199], [3.472, 6.554, 11.075], [9.047, 0.356, 5.665], [1.273, 0.52, 8.675], [5.052, 3.951, 6.819], [8.095, 9.594, 6.167], [8.754, 8.41, 8.731], [5.795, 4.292, 11.304], [3.772, 8.147, 11.155], [3.071, 2.817, 9.757], [2.573, 0.771, 6.135], [4.541, 2.48, 7.27], [5.128, 10.182, 6.3], [2.525, 8.976, 11.792], [0.29, 1.957, 12.681], [8.757, 9.084, 11.761], [7.679, 8.178, 12.582], [6.824, 5.059, 10.263], [5.081, 8.322, 12.093], [2.688, 3.609, 12.511], [2.784, 4.414, 9.582], [1.773, 4.832, 11.951], [2.347, 10.496, 7.571], [6.047, 0.751, 11.471], [4.578, 6.407, 8.05], [9.126, 3.208, 10.202], [10.315, 2.826, 11.322], [6.635, 6.624, 10.694], [8.137, 1.935, 10.044], [7.896, 7.128, 8.218], [5.435, 1.147, 6.982], [3.135, 2.264, 6.474], [9.962, 4.317, 7.262], [8.605, 0.156, 11.96], [4.354, 2.448, 8.876], [2.32, 7.533, 7.96], [6.473, 6.124, 6.292], [8.878, 5.3, 6.539], [1.109, 0.936, 5.455], [4.062, 8.603, 9.642], [0.96, 6.769, 8.435], [9.624, 3.639, 8.709], [4.681, 8.892, 7.185], [5.628, 5.337, 7.442], [1.822, 1.91, 9.311], [3.78, 10.468, 5.376], [10.349, 8.719, 11.963], [1.636, 2.752, 13.361], [1.007, 9.974, 9.875], [6.707, 5.934, 22.527], [7.962, 2.432, 24.108], [6.601, 2.72, 20.154], [1.672, 2.291, 20.441], [9.43, 5.936, 22.714], [6.708, 2.432, 22.526], [6.67, 0.683, 24.483], [4.013, 7.744, 18.772], [6.668, 7.689, 24.483], [4.2, 4.742, 16.383], [2.907, 0.585, 20.674], [6.92, 1.058, 14.823], [1.415, 4.184, 24.475], [10.547, 7.684, 23.001], [2.909, 9.597, 18.673], [10.728, 7.715, 20.892], [5.453, 9.429, 18.743], [3.673, 3.139, 17.529], [4.237, 0.639, 19.092], [7.964, 9.431, 24.108], [3.47, 7.534, 16.864], [4.183, 2.435, 22.723], [6.711, 9.429, 22.525], [10.545, 4.184, 23.0], [1.416, 0.684, 24.476], [11.273, 4.151, 20.71], [9.432, 9.433, 22.715], [8.437, 2.08, 19.978], [7.46, 4.474, 19.29], [5.294, 7.687, 23.013], [7.872, 7.42, 20.384], [9.112, 7.682, 24.531], [3.857, 4.184, 24.535], [5.35, 7.718, 20.869], [6.669, 4.186, 24.484], [5.463, 4.247, 20.929], [9.11, 4.184, 24.527], [2.707, 9.433, 24.108], [10.641, 6.228, 18.792], [1.415, 7.684, 24.476], [8.21, 9.667, 19.302], [1.868, 3.813, 17.047], [6.476, 5.908, 20.259], [5.704, 0.674, 20.725], [9.564, 0.705, 19.196], [1.458, 5.928, 22.519], [8.648, 7.45, 17.387], [2.708, 5.932, 24.107], [7.964, 5.934, 24.108], [10.751, 9.382, 18.848], [3.637, 1.25, 17.039], [5.627, 2.209, 18.488], [10.546, 0.685, 23.002], [4.18, 9.437, 22.722], [3.856, 0.685, 24.538], [4.181, 5.936, 22.721], [1.455, 2.432, 22.521], [9.112, 0.683, 24.53], [5.296, 0.685, 23.014], [10.809, 0.614, 20.929], [9.442, 7.827, 19.22], [1.678, 9.45, 20.37], [6.612, 9.241, 20.424], [5.297, 4.187, 23.011], [3.328, 2.749, 19.446], [2.491, 5.788, 16.786], [10.02, 9.092, 15.492], [1.457, 9.429, 22.52], [9.428, 2.433, 22.714], [2.709, 2.434, 24.107], [3.855, 7.684, 24.536], [1.45, 6.052, 20.291], [11.258, 1.837, 18.758], [8.452, 3.732, 15.522], [6.656, 5.572, 16.348], [9.788, 7.415, 15.89], [7.792, 2.559, 12.461], [9.227, 1.005, 17.298], [5.634, 6.524, 18.569], [10.018, 4.955, 13.758], [7.497, 9.908, 16.661], [1.194, 0.209, 16.605], [8.652, 6.669, 14.757], [0.802, 6.256, 15.69], [9.803, 1.99, 13.91], [4.828, 1.024, 13.517], [7.886, 2.473, 14.364], [9.739, 3.825, 17.939], [2.724, 7.712, 20.416], [2.844, 5.815, 18.787]]}, "run_times": ["melt and quench of 2 cells with the learned potential PET-MAD, 64 runs (162 atoms): 2,388 to 5,431 s each on 4 vCPUs (AMD EPYC, Intel Xeon).", "r²SCAN relaxation, 127 runs (162 atoms): 102 to 823 s each on 16 vCPUs (AMD EPYC, Intel Xeon).", "HSE06 single point, 4 runs (162 atoms): 502 to 1,070 s each on 16 vCPUs (AMD EPYC, Intel Xeon)."]}